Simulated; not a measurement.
{"fragment": "CH2C(O)CHCCH", "formula": "C5H4O", "face": "ScSi(010)", "about": "Part of a network of reactions for the thermal atomic layer deposition of ScSi on itself. The slab was cut from the crystal at rev-vdW-DF2's lattice (a = 3.975, b = 9.870, c = 3.658 Å), and is 7.6 Å thick, with its lowest 50% of atoms held and Sc and Si outermost. In rev-vdW-DF2 it had the lowest surface energy of 26 endings of 9 low-index faces that aren't polar, each in its smallest cell, at chemical potentials midway between those of the film's equilibria with its two neighbouring solids. In rev-vdW-DF2's tests of this slab with Cl, CO and an adatom, a finer k-mesh than the energies' moved an energy of adsorption by up to 0.01 eV (0.6%), a wider cell (where the site was the same) by 0.007 eV (0.3%), and more held layers by 0.02 eV (1.1%), where the percentages are of those energies' mean size. Its low work function can bring the program's warning of density in the vacuum, but 7.5 Å more vacuum moved the energies of HN(CH₃)₂, CH₃ and Br by at most 0.001 eV (0.1% of their binding).", "method": "Plane-wave PAW DFT. rev-vdW-DF2 made the structures and vibrations, from starts that learned potentials proposed, and r²SCAN+rVV10, optB88-vdW and RPBE are single points on those structures. optB88-vdW is close kin to rev-vdW-DF2, so their agreement shows little, and RPBE has no dispersion, so it binds large fragments too weakly. A star marks what is adsorbed. Each fragment is alone in its cell on a clean face, where a film that grows is crowded and rough. Energies are electronic, with no zero-point energy unless they say so. The slab is Sc32Si32, with its lowest 32 atoms held, in a cell of 1.16 nm² by 25 Å, with a dipole correction. Its k-mesh is 2×2 shifted for structures and 3×3 for energies, which are extrapolated from a Gaussian smearing of 0.2 eV. Each energy had a search for lower electronic states. rev-vdW-DF2's also tested for a magnet, and the other methods have spin only where it found one. Free molecules and solids were relaxed in rev-vdW-DF2 too, in cells and meshes of their own, and each method has one cutoff for them and the slab. Atoms count as bonded within 1.22 times the sum of their covalent radii plus 0.1 Å, and hollows of different stacking aren't told apart. Wavenumbers are with the slab held still, so by the reduced mass the stretch of a bond to one of its atoms is too low, by up to about half where that atom is much the lighter.", "search": "The learned potential PET-MAD relaxed 112 starts, which were made by docking it at random sites. It then tried 96 changes to the lowest. Another learned potential relaxed 144 more starts. DFT relaxed 5 of the proposed structures.", "known_errors": ["Against 9 binding energies of H, O and small molecules on Ru, Rh and Ir, derived from measurements, the mean absolute error was 0.33 eV (29% of the mean size) in rev-vdW-DF2, 0.49 (43%) in r²SCAN+rVV10, 0.33 (29%) in optB88-vdW and 0.29 (25%) in RPBE. In rev-vdW-DF2, all of them were too strong. RPBE's error is mostly that of NH₃ and two alkanes, which it binds too weakly or not at all. In rev-vdW-DF2, 7 differences between them of over 0.2 eV (0.61 on average) were 25% off, and 100% had the right sign. So rev-vdW-DF2 missed our pass mark (0.2 eV and 25%, with differences under 50% off and 85% right in sign). Trends between faces are barely tested. No measured case had a halogen, a precursor or a large ligand, or was on Mo or a compound.", "A random 75 early fragments were searched again, about three times as hard and from another seed. In rev-vdW-DF2 that found a state over 0.1 eV lower (3% of a mean formation energy) in 6 of them, by at most 0.8 eV. The larger ones among them had had about 50 to 65 starts on PET-MAD, where later ones have 112."], "first_starts_that_became_something_else_on_PET-MAD": {"CH2CCHCCH* + O*": 3}, "formation_energy_eV": {"reaction": "5 CH4(g) + H2O(g) → CH2C(O)CHCCH* + 9 H2(g)", "rev-vdW-DF2": 4.4, "r²SCAN+rVV10": 5.15, "optB88-vdW": 4.22, "RPBE": 6.36, "range": "2.14 eV, 43% of their mean size (0.93 eV without RPBE)", "signs": "agree"}, "in_rev-vdW-DF2": {"bonded": "C to 2 Sc and 1 Si (×2); C to 2 Sc; C to 1 Sc (×2); O to 1 Sc", "bonds_to_the_slab_Å": {"C1–Si(s)": [1.96], "C1–Sc(s)": [2.33, 2.38], "C3–Si(s)": [1.96], "C3–Sc(s)": [2.33, 2.43], "C4–Sc(s)": [2.76, 2.82], "C6–Sc(s)": [2.57], "C7–Sc(s)": [2.47], "O10–Sc(s)": [1.99]}, "own_bonds_Å": {"C1–C3": 1.43, "C3–C4": 1.44, "C4–C6": 1.45, "C6–C7": 1.4, "C6–O10": 1.33}, "bader_charge_e": -2.98, "bader_charges_e": {"C1": -1.0, "C3": -0.87, "C4": -0.23, "C6": 0.56, "C7": -0.27, "O10": -1.2}, "work_function_eV": {"clean": 2.93, "with_it": 3.44}, "d_band_centre_of_the_bonded_atoms_when_clean_eV": 1.38, "largest_move_of_a_slab_atom_Å": 0.25, "wavenumbers_cm-1": "130 147 193 227 280 325 347 393 435 466 559 594 617 645 678 685 736 901 965 1029 1082 1198 1258 1298 1359 1452 2942 2960 3000 3114", "poses_and_their_eV_above_it_on_the_structures_mesh": [["C to 2 Sc and 1 Si (×2); C to 2 Sc; C to 1 Sc (×2); O to 1 Sc", 0.0], ["C to 2 Sc and 1 Si (×2); C to 1 Sc (×2); O to 1 Sc", 0.25], ["C to 2 Sc and 1 Si; H to 1 Sc; C to 2 Sc; C to 1 Sc (×2); O to 2 Sc", 0.3], ["C to 1 Sc (×3); O to 1 Sc", 0.37], ["C to 2 Sc and 1 Si; C to 2 Sc; C to 1 Sc (×2); O to 1 Sc", 0.44]], "structure_Å": "C1 0.00 0.00 1.21; H2 -0.22 -0.42 2.20; C3 1.02 1.00 1.08; C4 2.17 1.18 1.93; H5 2.42 0.39 2.66; C6 2.78 2.47 2.17; C7 4.13 2.57 2.52; H8 4.53 3.52 2.86; H9 4.62 1.66 2.89; O10 2.06 3.57 1.90; Si(s) -0.89 -0.97 -0.25; Sc(s) -1.06 1.72 0.06; Sc(s) 1.87 -0.92 0.07; Si(s) 1.55 1.73 -0.66; Sc(s) 4.24 1.73 0.19; Sc(s) 1.43 4.36 0.18"}, "run_times": ["a search for a fragment's poses with the learned potential PET-MAD (74 atoms): 604 s on 16 vCPUs (AMD EPYC).", "relaxations with a learned potential, and not DFT (74 atoms): 26 s on one shared H100.", "rev-vdW-DF2 relaxation of a slab, 6 runs (64 to 74 atoms): 59 to 238 s each on 16 vCPUs (AMD EPYC, Intel Xeon).", "rev-vdW-DF2 single point on a slab, with a search for lower electronic states, 3 runs (64 to 74 atoms): 26 to 242 s each on 16 vCPUs (AMD EPYC, Intel Xeon).", "r²SCAN+rVV10 single point on a slab, with a search for lower electronic states, 2 runs (64 to 74 atoms): 99 to 180 s each on 16 vCPUs (AMD EPYC, Intel Xeon).", "optB88-vdW single point on a slab, with a search for lower electronic states, 2 runs (64 to 74 atoms): 34 to 100 s each on 16 vCPUs (AMD EPYC, Intel Xeon).", "RPBE single point on a slab, with a search for lower electronic states, 2 runs (64 to 74 atoms): 48 to 78 s each on 16 vCPUs (Intel Xeon).", "rev-vdW-DF2 force constants of an adsorbate by finite differences in the DFT code, 2 runs (74 atoms): 796 to 2,033 s each on 16 vCPUs (Intel Xeon)."]}